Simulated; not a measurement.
{"formula": "In2GeF6", "space_group": "Fm-3m", "property": "orbital make-up of the electronic states", "method": {"name": "r²SCAN, with Löwdin's projections of the states", "program": "our DFT code", "known_error": "In our tests on 61 crystals, our DFT code and VASP agreed within 0.05 eV on a centre and 1 point on a share nine times in ten, but another choice of orbitals often changes a share by 10 to 60% of itself, and typically moves a centre by 0.1 eV, or by 0.3 for an early metal's d and 0.7 for a metal's p."}, "notes": ["Our DFT code projects the states on free atoms' orbitals, made orthogonal by Löwdin's method, and our own script averages over energy, so counts and shares are approximate.", "A shell's centre is the mean energy of the middle 80% of its filled states, over all its element's atoms, and its marks are the means around their 10% and 90% points. Its count includes its share of the bonds, so a formally empty shell has one too.", "What a shell has below the lowest energy that is counted, as in the 2s bands of N, O and F, is left out, so its count can be short.", "Energies are from the valence-band top, and states are counted down to −12 eV, or −17 for In 5s and Ge 4s. A shell may have gaps between its marks, so its centre is a mean and needn't be a level. Weight in a distant band can pull a mark far out, and the centre too.", "The shares of the highest filled and the lowest empty state are means over any states that are degenerate with them. Those within 0.3 eV can differ, since a flatter band nearby can outweigh that state.", "The rest of the states lies in shells that aren't named, such as most elements' outer s, or in no orbital, as between the atoms.", "These states are calculated without spin–orbit coupling, which would split In 5p.", "The remaining notes are on the crystal's structure and ground state.", "The gap of a halide in r²SCAN is typically 25 to 35% too narrow, by our tests."], "caution": "The crystal's structure or ground state is in some doubt; see the notes after the results.", "structure": {"cell": {"a": 8.518}, "sites": [["In", "8c", 0.25, 0.25, 0.25], ["Ge", "4a", 0, 0, 0], ["F", "24e", 0.2122, 0, 0]], "relaxed_in": "r²SCAN", "starting_structure": "a calculated one from the Alexandria database"}, "values": {"filled_shells": {"In 5s": {"electrons_per_atom": 1.9, "centre_eV": -0.84, "lower_mark_eV": -4.6, "upper_mark_eV": -0.1}, "In 5p": {"electrons_per_atom": 0.4, "centre_eV": -3.87, "lower_mark_eV": -5.0, "upper_mark_eV": -1.3}, "Ge 4s": {"electrons_per_atom": 0.5, "centre_eV": -8.59, "lower_mark_eV": -8.7, "upper_mark_eV": -8.5}, "Ge 4p": {"electrons_per_atom": 0.8, "centre_eV": -5.88, "lower_mark_eV": -6.0, "upper_mark_eV": -5.6}, "F 2p": {"electrons_per_atom": 5.6, "centre_eV": -3.95, "lower_mark_eV": -6.1, "upper_mark_eV": -2.8}}, "shares_within_0.3_eV_of_the_valence_band_top_percent": {"In 5s": 77, "F 2p": 20, "In 5p": 1, "the rest": 1}, "shares_within_0.3_eV_of_the_conduction_band_bottom_percent": {"In 5p": 79, "F 2p": 6, "Ge 4s": 2, "In 5s": 1, "the rest": 12}, "shares_of_the_highest_filled_state_percent": {"In 5s": 83, "F 2p": 17}, "shares_of_the_lowest_empty_state_percent": {"In 5p": 80, "F 2p": 5, "Ge 4s": 2, "the rest": 13}}, "ground_state": {"method": "r²SCAN", "program": "our DFT code", "energy_above_hull_meV_per_atom": 171, "magnetic_order": "none"}, "notes_on_the_results": {"notes": ["The remaining notes are on the crystal's structure and ground state.", "Another structure of this formula, one built by analogy with a form of Tl₂GeF₆, in space group P-3m1, lies 8 meV per atom below the crystal."]}, "run_times": {"this_property": ["Our DFT code, r²SCAN single point with density of states (9 atoms, 5×5×5 k-mesh, 11×11×11 k-mesh for the density of states): 11 s on 4 vCPUs (AMD EPYC)."]}}